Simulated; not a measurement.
{"material": "amorphous MgAl₂O₄", "defect": "Cr in place of Mg", "method": "These results are calculated by density functional theory, in the hybrid HSE06 unless a key names another functional. The film is modelled by 6 periodic cells, with no surface, which were chosen from 8 for a low energy and a wide gap. First the learned potential PET-MAD-S 1.6 quenched them from the melt at about 60 K/ps, with springs to keep hot anions from pairing. r²SCAN then aged each by keeping whichever of over 100 local disturbances lowered it, and r²SCAN+rVV10 relaxed it to zero stress. Plain r²SCAN then relaxed its atoms once more. Each site is a random Mg atom of a cell. The film only relaxes about the defect, and isn't melted or annealed with it, so an impurity that was there during growth may be bonded otherwise. Our plane-wave PAW DFT code relaxed each charge at fixed volume and spin, first in r²SCAN (500 eV) from distorted starts and from the neighbouring charges' structures, and then in HSE06 (450 eV) from the best of those, and at some sites also from the bond that two holes make in the cell with nothing added, at the k-point (¼, ¼, ¼), with Γ too for the band edges. Spin–orbit coupling and zero-point motion are left out. Charged cells have Kumagai and Oba's correction, and vertical levels that of Gake et al., both in our own code, with the film's dielectric constants from perturbation theory in r²SCAN, at Γ in one to three of its cells. A carrier that is trapped away from the defect gets a point charge of its own, even in a neutral cell. Where such a neutral has one pair and no spin, the defect's point charge is shifted by the dipole of the ions' moves. With a distant carrier the correction is rough, and can be off by more than the error stated below.", "known_error": "In our tests, mostly on vacancies, H and main-group guests in oxides and nitrides, a site's thermodynamic level in HSE06 moved by 0.05 eV in VASP at the same structures (root mean square), by 0.2 in a cell four times as large, and by 0.2 with 60% more starts, which moved a mean of six sites by 0.1. Most hardly moved, and a few by 1 eV or more. Those starts moved HSE06's vertical levels by 0.4 eV, and formation energies in both HSE06 and r²SCAN by 0.2, apart from two sites in Si₃N₄. Where we compared them, HSE06's gaps of such cells lay from about 1.5 eV under measured ones (SiO₂ and AlN) to about 1 over (Nb₂O₅), so whether a level near an edge is in a real film's gap isn't settled.", "check_against_measurements": "In HSE06, eleven vertical levels in amorphous oxides were 0.9 eV from measured absorption, photoemission and detrapping energies (root mean square), which misses our bar of 0.6, though an absorption also has the attraction that these leave out. The error in a change was 1.2 eV, against 2.1 for predicting none. HSE06's thermodynamic levels in two silicate glasses failed against redox potentials in melts: under 80% of pairs were in order, and changes were worse than predicting none. A melt compensates each charge and these cells don't, and the errors follow the defect's charge, by about 1 eV for each unit.", "definitions": "A level is the Fermi level at which two relaxed charges are equal in energy, whatever barrier lies between them. A vertical level keeps the atoms of its first charge, and has no attraction between electron and hole. Each method's edges are its own highest filled and lowest empty levels of the same cell with nothing added. They can be tail states, and they and the film's own traps can lie on the miscoordinated atoms that a fast quench leaves. U is the level at which a charge gains an electron less that at which it loses one. It is given only at sites where every carrier is on or beside the defect, and the spin on the Cr changes in both steps with no bond between anions made or broken, so its mean needn't be the difference of the mean levels. A carrier counts as spread if under about half of it lies in a sphere of 15 atoms' volume. So small a cell can't hold a shallow, hydrogen-like state. A state with no unpaired electron is spin-restricted. Each method has its own state of each charge, which is the lowest that it found before any correction, except that one with a spread carrier has to be 0.7 eV lower to count, and one with a carrier trapped elsewhere 0.5 eV. Charges that weren't tried can be lower, as the film itself can trap further carriers. A bond is any contact within 0.45 Å of the covalent radii's sum that no third atom bridges at over 80°. But two cations, or two anions, that have two N or O neighbours in common count as bonded only if they share a filled orbital near the gap. Formation energies have the Fermi level at the method's own valence edge, and exchange atoms with bcc Cr and hcp Mg. They leave out what the glass itself gained, where undoing the defect shows a gain. If the Cr held all the change, its formal valence would be the charge plus 2. An atom's spin or share is that in its Voronoi cell. Where a state lists contacts between the film's cations, two that have an N or O neighbour in common appear only if they share a filled orbital near the gap. A real bond can be missing from that list.", "charges_tried": ["+3", "+2", "+1", "0", "−1"], "charges_left_out_as_too_large_for_the_cell": ["+4"], "site": "4 of 6", "place_angstrom": [2.09, 2.47, 3.36], "bonds_of_the_Mg_that_was_there_in_r2scan": "O at 1.97, O at 2.06, O at 2.12, O at 2.14, O at 2.16 Å", "the_host_cells_atoms_by_number_of_bonds_in_r2scan": {"Al": {"4": 17, "5": 12, "6": 1}, "Mg": {"4": 2, "5": 10, "6": 3}, "O": {"3": 31, "4": 28, "5": 1}}, "structure_before_relaxing_made_from_the_r2scan_host": {"lattice_angstrom": [[10.444, 0.222, -0.094], [0.224, 10.214, -0.147], [-0.093, -0.145, 10.696]], "positions_angstrom": {"Al1": [1.56, 7.45, 5.1], "Al2": [9.04, 6.85, 1.68], "Al3": [9.81, 1.46, 1.77], "Al4": [3.2, 3.42, 0.84], "Al5": [8.44, 3.86, 2.87], "Al6": [8.09, 1.88, 8.45], "Al7": [9.81, 1.36, 4.62], "Al8": [7.35, 6.23, 4.12], "Al9": [9.14, 6.56, 6.67], "Al10": [1.12, 4.91, 5.64], "Al11": [6.88, 1.6, 2.47], "Al12": [9.56, 4.02, 7.74], "Al13": [4.34, 8.57, 5.95], "Al14": [4.89, 1.39, 5.29], "Al15": [9.99, 6.61, 9.59], "Al16": [1.63, 2.19, 6.66], "Al17": [5.8, 3.65, 0.7], "Al18": [0.41, 9.26, 9.66], "Al19": [5.21, 4.76, 3.37], "Al20": [2.48, 5.48, 3.13], "Al21": [4.63, 5.59, 9.39], "Al22": [2.87, 0.14, 8.32], "Al23": [5.43, 0.89, 10.17], "Al24": [9.54, 8.55, 4.09], "Al25": [2.09, 7.3, 8.08], "Al26": [6.61, 6.91, 7.16], "Al27": [8.11, 9.04, 8.88], "Al28": [4.19, 0.54, 2.51], "Al29": [6.11, 6.61, 1.08], "Al30": [0.45, 1.93, 9.69], "Mg31": [7.06, 9.34, 1.25], "Mg32": [1.3, 8.36, 2.09], "Mg33": [10.09, 9.68, 6.64], "Mg34": [7.19, 3.07, 5.45], "Mg35": [5.02, 8.3, 9.54], "Mg36": [2.17, 4.36, 9.06], "Mg37": [4.05, 5.4, 6.24], "Mg38": [6.93, 9.64, 4.4], "Mg39": [0.44, 4.18, 1.06], "Mg40": [4.25, 7.99, 2.67], "Mg41": [4.82, 2.73, 8.03], "Mg42": [2.34, 0.21, 0.55], "Mg43": [2.3, 10.03, 4.06], "Mg44": [2.82, 6.97, 0.18], "O45": [9.09, 5.72, 8.35], "O46": [3.42, 5.05, -0.1], "O47": [1.19, 6.08, 9.14], "O48": [3.03, 9.58, 2.22], "O49": [10.14, 7.71, 5.7], "O50": [7.15, 3.19, 1.75], "O51": [6.05, 5.21, 0.01], "O52": [2.13, 6.29, 6.5], "O53": [0.07, 0.75, 0.32], "O54": [0.87, 3.11, 7.97], "O55": [8.77, 2.72, 4.21], "O56": [1.8, 3.33, 5.32], "O57": [7.84, 7.93, 4.11], "O58": [1.18, 5.92, 4.21], "O59": [5.8, 6.38, 2.85], "O60": [5.37, 2.8, 6.18], "O61": [1.35, 0.5, 9.12], "O62": [10.02, 5.01, 6.24], "O63": [6.7, 9.49, 9.87], "O64": [6.29, 1.48, 4.11], "O65": [3.06, 1.74, 1.6], "O66": [0.76, 8.47, 8.05], "O67": [2.63, 6.87, 2.15], "O68": [5.97, 6.66, 8.73], "O69": [1.65, 8.66, 0.1], "O70": [5.64, 9.43, 2.85], "O71": [3.16, 1.57, 7.33], "O72": [8.26, 0.61, 2.05], "O73": [6.42, 1.73, 8.91], "O74": [8.63, 5.62, 2.92], "O75": [0.89, 8.78, 4.16], "O76": [5.43, 9.94, 5.75], "O77": [9.87, 8.18, 2.36], "O78": [3.94, -0.04, 9.73], "O79": [4.83, 7.7, 0.66], "O80": [3.22, 8.86, 7.28], "O81": [6.76, 4.44, 4.1], "O82": [4.64, 3.85, 2.01], "O83": [7.59, 6.01, 5.95], "O84": [9.02, 10.15, 4.85], "O85": [0.5, 1.07, 3.29], "O86": [0.56, 0.92, 6.05], "O87": [10.03, 6.04, 0.49], "O88": [8.81, 0.24, 8.41], "O89": [9.7, 3.21, 1.79], "O90": [2.01, 4.08, 2.23], "O91": [7.96, 8.05, 7.43], "O92": [8.31, 2.92, 7.04], "O93": [5.66, 0.99, 1.31], "O94": [7.58, 7.48, 1.01], "O95": [4.03, 4.53, 8.05], "O96": [3.52, 1.23, 4.17], "O97": [3.22, 8.22, 4.66], "O98": [5.18, 7.06, 6.16], "O99": [3.52, 7.06, 9.07], "O100": [1.53, 3.05, 10.5], "O101": [9.43, 8.31, 9.82], "O102": [4.6, 2.6, 10.32], "O103": [3.79, 5.1, 4.29], "O104": [9.31, 2.89, 9.31], "Cr105": [2.09, 2.47, 3.36]}}, "gap_in_hse06_ev": 5.07, "gap_in_r2scan_ev": 3.99, "levels": [{"charges": "+3/+2", "above_valence_edge_in_hse06_ev": 1.12, "below_conduction_edge_in_hse06_ev": 3.95, "above_valence_edge_in_r2scan_ev": -0.27, "notes_on_hse06": ["Here a carrier lies mainly on the film's atoms beyond the defect's first neighbours at charge +3, in a trap that the film has anyway or that the defect made."]}, {"charges": "+2/+1", "above_valence_edge_in_hse06_ev": 0.16, "below_conduction_edge_in_hse06_ev": 4.91, "above_valence_edge_in_r2scan_ev": -0.29}, {"charges": "+1/0", "above_valence_edge_in_hse06_ev": 2.12, "below_conduction_edge_in_hse06_ev": 2.95, "above_valence_edge_in_r2scan_ev": 1.57}, {"charges": "0/−1", "above_valence_edge_in_hse06_ev": 5.16, "below_conduction_edge_in_hse06_ev": -0.09, "above_valence_edge_in_r2scan_ev": 4.22, "notes_on_hse06": ["Here it lies above the conduction edge, so charge −1 is at best metastable."]}, {"charges": "+3/+1", "above_valence_edge_in_hse06_ev": 0.64, "below_conduction_edge_in_hse06_ev": 4.43, "above_valence_edge_in_r2scan_ev": -0.28, "notes_on_hse06": ["Here a carrier lies mainly on the film's atoms beyond the defect's first neighbours at charge +3, in a trap that the film has anyway or that the defect made."]}], "vertical_levels": [{"from_charge": "+2", "to_charge": "+1", "above_valence_edge_in_hse06_ev": 1.66, "below_conduction_edge_in_hse06_ev": 3.41}, {"from_charge": "+1", "to_charge": "0", "above_valence_edge_in_hse06_ev": 3.81, "below_conduction_edge_in_hse06_ev": 1.26}, {"from_charge": "0", "to_charge": "+1", "above_valence_edge_in_hse06_ev": 0.41, "below_conduction_edge_in_hse06_ev": 4.66}, {"from_charge": "−1", "to_charge": "0", "above_valence_edge_in_hse06_ev": 3.3, "below_conduction_edge_in_hse06_ev": 1.77}], "u_by_charge_in_hse06_ev": {"+1": 1.96, "0": 3.04}, "states_in_hse06": [{"charge": "+3", "unpaired_electrons": 3, "carriers": "some trapped elsewhere in the film", "lowest_of_the_charges_tried_at_fermi_levels": "below 0.64 eV", "formation_energy_in_r2scan_ev": 1.41, "correction_included_in_hse06_ev": 1.87, "bonds_of_the_added_Cr": "O at 1.92, O at 1.95, O at 2.00, O at 2.02, O at 2.06 Å", "new_bonds_between_anions": ["O64–O70 at 1.49 Å"], "atoms_with_most_spin": [{"atom": "Cr105", "spin": 2.84}], "trapped_pairs": [{"what": "two holes, in a new bond", "mainly_on": [{"atom": "O64", "from_the_added_atom_angstrom": 4.3, "bonds": "O at 1.49, Al at 1.82, Mg at 2.14 Å"}, {"atom": "O70", "from_the_added_atom_angstrom": 4.4, "bonds": "O at 1.49, Al at 1.88, Mg at 2.07 Å"}]}], "other_minima": [{"uncorrected_energy_over_this_in_hse06_ev": 1.0, "unpaired_electrons": 3}, {"uncorrected_energy_over_this_in_hse06_ev": 1.0, "unpaired_electrons": 1}], "unpaired_electrons_tried_in_either_method": [1, 3], "starts": {"HSE06": 5, "r²SCAN": 17}, "largest_force_ev_per_angstrom": 0.045, "relaxed_positions_of_atoms_that_moved_over_0.15_angstrom": {"Al2": [9.0, 6.69, 1.72], "Al3": [9.94, 1.59, 1.7], "Al6": [8.2, 1.98, 8.56], "Al11": [6.96, 1.42, 2.29], "Al14": [4.49, 1.3, 5.75], "Al27": [8.12, 9.13, 8.76], "Al28": [4.23, 0.69, 2.56], "Al30": [0.58, 1.97, 9.61], "Mg31": [8.27, 9.12, 0.84], "Mg32": [1.12, 8.2, 2.0], "Mg34": [7.24, 3.29, 5.63], "Mg38": [7.04, 9.56, 4.89], "Mg40": [4.13, 7.87, 2.62], "Mg41": [5.12, 2.89, 8.17], "O48": [3.27, 9.6, 2.21], "O53": [0.23, 0.84, 0.29], "O55": [8.59, 2.61, 4.22], "O60": [5.51, 2.59, 6.26], "O64": [6.16, 1.01, 3.87], "O65": [3.0, 1.82, 1.74], "O66": [0.65, 8.39, 8.13], "O70": [5.8, 9.92, 3.28], "O71": [3.16, 1.43, 7.06], "O72": [8.45, 0.63, 1.89], "O73": [6.56, 1.85, 9.13], "O75": [0.85, 8.72, 3.97], "O76": [5.33, 9.88, 5.93], "O77": [9.64, 8.22, 2.26], "O80": [3.04, 8.81, 7.2], "O85": [0.59, 1.2, 3.3], "O92": [8.34, 3.04, 7.17], "O94": [7.61, 7.33, 0.96], "O101": [9.36, 8.46, 9.91], "O104": [9.45, 2.98, 9.37]}}, {"charge": "+2", "unpaired_electrons": 2, "carriers": "on or beside the defect", "formation_energy_in_r2scan_ev": 1.15, "correction_included_in_hse06_ev": 1.03, "bonds_of_the_added_Cr": "O at 1.75, O at 1.87, O at 1.92, O at 1.96, O at 1.98 Å", "atoms_with_most_spin": [{"atom": "Cr105", "spin": 2.06}, {"atom": "O65", "spin": -0.13, "from_the_added_atom_angstrom": 1.8, "bonds": "Cr at 1.75, Al at 1.97, Mg at 2.08 Å"}], "other_minima": [{"uncorrected_energy_over_this_in_hse06_ev": 0.04, "unpaired_electrons": 4, "carriers": "some trapped elsewhere in the film"}, {"uncorrected_energy_over_this_in_hse06_ev": 0.63, "unpaired_electrons": 4, "carriers": "some trapped elsewhere in the film"}, {"uncorrected_energy_over_this_in_hse06_ev": 1.95, "unpaired_electrons": 2, "carriers": "some trapped elsewhere in the film"}], "unpaired_electrons_tried_in_either_method": [0, 2, 4], "starts": {"HSE06": 4, "r²SCAN": 24}, "largest_force_ev_per_angstrom": 0.032, "relaxed_positions_of_atoms_that_moved_over_0.15_angstrom": {"Al9": [9.02, 6.65, 6.51], "Al11": [7.08, 1.64, 2.61], "Al12": [9.64, 4.12, 7.55], "Al16": [1.68, 2.24, 6.4], "Al18": [0.48, 9.28, 9.82], "Al23": [5.57, 0.83, 10.14], "Al28": [4.97, 0.17, 2.59], "Al30": [0.45, 1.84, 9.91], "Mg31": [7.54, 9.26, 1.19], "Mg32": [1.06, 8.06, 2.08], "Mg33": [10.19, 9.77, 6.7], "Mg34": [7.11, 3.58, 5.73], "Mg36": [2.16, 4.46, 8.94], "Mg37": [3.99, 5.54, 6.28], "Mg38": [7.01, 9.37, 4.62], "Mg40": [4.34, 7.85, 2.67], "Mg42": [2.71, 0.07, 0.62], "Mg43": [2.42, 9.92, 3.87], "O45": [9.23, 5.79, 8.22], "O47": [1.24, 6.21, 9.23], "O48": [3.6, 9.73, 2.28], "O49": [10.26, 7.86, 5.8], "O53": [-0.15, 0.74, 0.29], "O54": [1.06, 3.67, 7.39], "O55": [8.43, 2.46, 3.96], "O56": [1.59, 3.34, 4.96], "O57": [8.0, 7.67, 4.53], "O61": [1.5, 0.54, 9.38], "O62": [9.78, 5.11, 5.93], "O64": [5.72, 1.36, 3.73], "O65": [2.58, 1.85, 1.69], "O66": [0.83, 8.62, 8.19], "O69": [1.69, 8.74, 0.34], "O70": [6.18, 9.03, 2.85], "O73": [6.5, 1.89, 9.02], "O75": [0.91, 8.74, 4.0], "O76": [5.35, 9.97, 5.62], "O77": [9.61, 8.16, 2.4], "O83": [7.35, 5.75, 6.07], "O86": [0.39, 1.05, 6.09], "O88": [8.73, 0.27, 8.26], "O93": [5.88, 0.87, 1.25], "O94": [7.58, 7.34, 0.85], "O96": [3.08, 1.42, 4.5], "O102": [4.49, 2.48, 10.4], "O104": [9.57, 2.9, 9.06]}}, {"charge": "+1", "unpaired_electrons": 3, "carriers": "on or beside the defect", "lowest_of_the_charges_tried_at_fermi_levels": "above 0.64 eV and below 2.12 eV", "formation_energy_in_r2scan_ev": 0.85, "correction_included_in_hse06_ev": 0.32, "bonds_of_the_added_Cr": "O at 1.93, O at 1.96, O at 1.99, O at 2.00, O at 2.02 Å", "atoms_with_most_spin": [{"atom": "Cr105", "spin": 2.83}], "unpaired_electrons_tried_in_either_method": [1, 3], "starts": {"HSE06": 1, "r²SCAN": 12}, "largest_force_ev_per_angstrom": 0.034, "relaxed_positions_of_atoms_that_moved_over_0.15_angstrom": {"Al10": [1.09, 4.79, 5.76], "Al12": [9.61, 4.07, 7.58], "Al30": [0.43, 1.82, 9.92], "O54": [1.05, 3.59, 7.52], "O56": [1.77, 3.24, 5.09], "O62": [9.86, 5.03, 6.01], "O73": [6.5, 1.83, 9.01], "O104": [9.52, 2.88, 9.12]}}, {"charge": "0", "unpaired_electrons": 4, "carriers": "on or beside the defect", "lowest_of_the_charges_tried_at_fermi_levels": "above 2.12 eV", "formation_energy_in_r2scan_ev": 2.42, "bonds_of_the_added_Cr": "O at 2.00, O at 2.00, O at 2.04, O at 2.14 Å", "atoms_with_most_spin": [{"atom": "Cr105", "spin": 3.73}], "unpaired_electrons_tried_in_either_method": [0, 2, 4], "starts": {"HSE06": 1, "r²SCAN": 11}, "largest_force_ev_per_angstrom": 0.005, "relaxed_positions_of_atoms_that_moved_over_0.15_angstrom": {"O85": [0.37, 0.88, 3.21], "Cr105": [2.44, 2.63, 3.45]}}, {"charge": "−1", "unpaired_electrons": 5, "carriers": "on or beside the defect", "formation_energy_in_r2scan_ev": 6.64, "correction_included_in_hse06_ev": 0.15, "bonds_of_the_added_Cr": "O at 2.03, O at 2.11, O at 2.30 Å", "atoms_with_most_spin": [{"atom": "Cr105", "spin": 4.44}], "other_minima": [{"uncorrected_energy_over_this_in_hse06_ev": 0.53, "unpaired_electrons": 3, "carriers": "some away from the defect"}], "unpaired_electrons_tried_in_either_method": [1, 3, 5], "starts": {"HSE06": 2, "r²SCAN": 14}, "largest_force_ev_per_angstrom": 0.053, "relaxed_positions_of_atoms_that_moved_over_0.15_angstrom": {"Al1": [1.75, 7.5, 5.07], "Al3": [9.66, 1.38, 1.66], "Al9": [9.14, 6.41, 6.65], "Al10": [1.21, 5.07, 5.77], "Mg33": [9.74, 9.32, 6.74], "Mg37": [4.07, 4.58, 6.11], "Mg43": [2.26, 10.17, 4.14], "O49": [10.03, 7.6, 5.7], "O52": [2.1, 6.48, 6.52], "O53": [-0.09, 0.71, 0.21], "O54": [0.8, 2.95, 8.03], "O56": [2.28, 3.74, 5.94], "O85": [0.28, 0.79, 3.13], "O86": [0.82, 1.14, 5.72], "O90": [2.01, 4.19, 2.12], "O98": [5.32, 7.19, 6.04], "Cr105": [1.57, 2.46, 3.08]}}]}